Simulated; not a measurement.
{"formula": "Sc2S2ICl", "space_group": "Pmm2", "property": "orbital make-up of the electronic states", "method": {"name": "r²SCAN+rVV10, with Löwdin's projections of the states", "program": "our DFT code", "known_error": "In our tests on 61 crystals, our DFT code and VASP agreed within 0.05 eV on a centre and 1 point on a share nine times in ten, but another choice of orbitals often changes a share by 10 to 60% of itself, and typically moves a centre by 0.1 eV, or by 0.3 for an early metal's d and 0.7 for a metal's p."}, "notes": ["Our DFT code projects the states on free atoms' orbitals, made orthogonal by Löwdin's method, and our own script averages over energy, so counts and shares are approximate.", "A shell's centre is the mean energy of the middle 80% of its filled states, over all its element's atoms, and its marks are the means around their 10% and 90% points. Its count includes its share of the bonds, so a formally empty shell has one too.", "Energies are from the valence-band top, and states are counted down to −17 eV. A shell may have gaps between its marks, so its centre is a mean and needn't be a level. Weight in a distant band can pull a mark far out, and the centre too.", "The shares of the highest filled and the lowest empty state are means over any states that are degenerate with them. Those within 0.3 eV can differ, since a flatter band nearby can outweigh that state.", "The rest of the states lies in shells that aren't named, such as most elements' outer s, or in no orbital, as between the atoms. Most metals' empty p shells aren't projected on, so their neighbours' counts and shares take in part of that weight.", "The d shell of Sc is wide enough to take in part of the neighbours' states, so its weight in the filled states can be too high.", "These states are calculated without spin–orbit coupling, which would split I 5p.", "The remaining notes are on the crystal's structure and ground state.", "The gap in r²SCAN+rVV10 is typically 20 to 30% too narrow, by our tests.", "With spin–orbit coupling a gap in r²SCAN+rVV10 is usually too narrow, so it needn't be nearer the real one than the gap without."], "structure": {"cell": {"a": 3.788, "b": 5.084, "c": 8.148}, "sites": [["Sc", "1a", 0, 0, 0], ["Sc", "1d", 0.5, 0.5, 0.2504], ["S", "1b", 0, 0.5, 0.0368], ["S", "1c", 0.5, 0, 0.2163], ["I", "1b", 0, 0.5, 0.5123], ["Cl", "1c", 0.5, 0, 0.7955]], "relaxed_in": "r²SCAN+rVV10", "starting_structure": "a calculated one, made by putting other elements into a structure from the Materials Project or the Crystallography Open Database and relaxing it with the learned potential PET-OMat"}, "values": {"filled_shells": {"Sc 3d": {"electrons_per_atom": 1.6, "centre_eV": null, "lower_mark_eV": null, "upper_mark_eV": -1.3}, "S 3p": {"electrons_per_atom": 4.8, "centre_eV": -2.43, "lower_mark_eV": -4.0, "upper_mark_eV": -1.0}, "I 5p": {"electrons_per_atom": 5.3, "centre_eV": -1.53, "lower_mark_eV": -3.1, "upper_mark_eV": -0.6}, "Cl 3p": {"electrons_per_atom": 5.5, "centre_eV": -3.15, "lower_mark_eV": -4.0, "upper_mark_eV": -1.8}}, "shares_within_0.3_eV_of_the_valence_band_top_percent": {"I 5p": 67, "S 3p": 23, "Sc 3d": 7, "Cl 3p": 1, "the rest": 2}, "shares_within_0.3_eV_of_the_conduction_band_bottom_percent": {"Sc 3d": 84, "S 3p": 6, "I 5p": 3, "Cl 3p": 2, "the rest": 5}, "shares_of_the_highest_filled_state_percent": {"I 5p": 61, "S 3p": 32, "Sc 3d": 3, "Cl 3p": 3, "the rest": 1}, "shares_of_the_lowest_empty_state_percent": {"Sc 3d": 83, "S 3p": 8, "I 5p": 3, "the rest": 5}}, "ground_state": {"method": "r²SCAN+rVV10", "program": "our DFT code", "energy_above_hull_meV_per_atom": 9, "magnetic_order": "none"}, "notes_on_the_results": {"notes": ["Part of Sc 3d lies far down, among the s bands, which pull its lower mark down to −9.2 eV, and can pull its centre too, which comes out at −2.95 eV, so neither is given as a value."]}, "run_times": {"this_property": ["Our DFT code, r²SCAN+rVV10 single point with density of states (6 atoms, 105 k-points, 1,155-point k-mesh for the density of states): 13 s on 16 vCPUs (AMD EPYC)."]}}